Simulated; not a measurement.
{"formula": "Sr3Ca12Y", "space_group": "P4/mmm", "property": "magnetic moments under pressure", "method": {"name": "r²SCAN, from cells of slightly less and more volume with the shape and atoms relaxed, at 0 K", "program": "dft", "known_error": "In our tests of r²SCAN on three strongly magnetic metals, the net moment's fall with pressure was within 12% of the measured one in two of them, but three times too small in YFe₂, and in 29 crystals whose d ln m/d ln V was 1 or more, another meta-GGA found no magnetic order in half, and typically differed by a factor of two in the rest."}, "notes": ["The remaining notes are on the crystal's structure and ground state.", "r²SCAN can give a metal moments that are too large, or that the real one lacks, and can choose the wrong order."], "values": {"log_moment_slope_with_log_volume": 0.2, "hydrostatic_bulk_modulus_GPa": 17.4}, "structure": {"cell": {"a": 5.668, "c": 22.262}, "sites": [["Sr", "1a", 0, 0, 0], ["Sr", "2g", 0, 0, 0.2598], ["Ca", "1c", 0.5, 0.5, 0], ["Ca", "1d", 0.5, 0.5, 0.5], ["Ca", "2h", 0.5, 0.5, 0.2577], ["Ca", "4i", 0, 0.5, 0.1295], ["Ca", "4i", 0, 0.5, 0.387], ["Y", "1b", 0, 0, 0.5]], "relaxed_in": "r²SCAN", "starting_structure": "a calculated one from the Alexandria database"}, "ground_state": {"method": "r²SCAN", "program": "dft", "energy_above_hull_meV_per_atom": 40, "magnetic_order": "antiferromagnetic"}, "notes_on_the_results": {"notes": ["With 2% less and more volume (steps of 0.02 in ln V), and the shape and atoms relaxed, in the same magnetic order, the pressure changes by +0.36 and −0.34 GPa, which is a bulk modulus of 17.4 GPa. Each 1% of volume changes a by 0.33% and c by 0.34%.", "The integral of the spin density's size, which is 0.42 μB per atom, changes by −0.43% when squeezed and by +0.38% when stretched, so d ln m/d ln V is 0.20."]}, "run_times": {"this_property": ["r²SCAN relaxation in a fixed cell, 7 runs (32 atoms, 72 k-points, spin-polarised): from 1.7 min (1 step) to 11 min (3 steps) on 16 vCPUs, summing to 36 min."]}}